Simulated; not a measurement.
{"formula": "C12H20O2", "space_group": "P2_1", "property": "effective masses", "method": {"name": "r²SCAN+rVV10 without spin–orbit coupling or phonons, as the bare bands' conductivity masses, averaged over each edge's carriers at 300 K", "program": "The DFT code and BoltzTraP2 26.3.1"}, "notes": ["A carrier's mass is the harmonic mean over directions.", "The distance to the next band is the least at one k-point, among the states within 0.1 eV of the edge.", "A density-of-states mass gives the effective density of states at 300 K, and can lie under the conductivity mass where a band isn't parabolic.", "Values are capped at 50 mₑ. A heavier mass is only rough, and the interpolation's noise can make it far too light.", "Coordinates of k are in the reciprocal axes of the conventional cell.", "The remaining notes are on the crystal's structure and ground state.", "In a crystal of molecules, the gap in r²SCAN+rVV10 was typically 35 to 45% narrower than by G₀W₀ in our tests."], "caution": "The crystal's structure or ground state is in some doubt; see the notes after the results.", "values": {"electron_mass_mₑ": 5.6, "electron_masses_by_direction_mₑ": {"at 3° from the normal to the bc plane": 4.5, "along b": 4.7, "at 3° from c": 9.8}, "electron_density_of_states_mass_mₑ": 6.2, "effective_density_of_conduction_states_at_300_K_per_cm3": 3.9e+20, "conduction_bottom_at": "near k = (0.37, 0, −0.29)", "distance_to_the_next_conduction_band_eV": 0.0, "hole_mass_mₑ": 8.5, "hole_masses_by_direction_mₑ": {"along b": 5.3, "at 3° from a": 6.7, "at 3° from the normal to the ab plane": "over 50"}, "hole_density_of_states_mass_mₑ": 6.7, "effective_density_of_valence_states_at_300_K_per_cm3": 4.3e+20, "valence_top_at": "zone-boundary point k = (0.5, 0, 0)", "distance_to_the_next_valence_band_eV": 0.01}, "structure": {"cell": {"a": 6.979, "b": 7.077, "c": 10.882, "beta": 99.22}, "sites": [["C", "2a", 0.0347, 0.0482, 0.3617], ["C", "2a", 0.0098, 0.4486, 0.7432], ["C", "2a", 0.1063, 0.7799, 0.2296], ["C", "2a", 0.0834, 0.709, 0.6021], ["C", "2a", 0.1828, 0.5, 0.8395], ["C", "2a", 0.2677, 0.6946, 0.8187], ["C", "2a", 0.2871, 0.7151, 0.6802], ["C", "2a", 0.3308, 0.0771, 0.6888], ["C", "2a", 0.3732, 0.1091, 0.1156], ["C", "2a", 0.3986, 0.8881, 0.6509], ["C", "2a", 0.4499, 0.3722, 0.4094], ["C", "2a", 0.4567, 0.7284, 0.9088], ["H", "2a", 0.0072, 0.8432, 0.6105], ["H", "2a", -0.0199, 0.1503, 0.7734], ["H", "2a", 0.0972, 0.0761, 0.0309], ["H", "2a", 0.0959, 0.6975, 0.5032], ["H", "2a", 0.1627, 1.0081, 0.4273], ["H", "2a", 0.1532, 0.7883, 0.1387], ["H", "2a", 0.1612, 0.7992, 0.8402], ["H", "2a", 0.2345, 0.7633, 0.3006], ["H", "2a", 0.1894, 0.1146, 0.6354], ["H", "2a", 0.1563, 0.3664, 0.993], ["H", "2a", 0.313, 0.0791, 0.7868], ["H", "2a", 0.295, 0.3916, 0.838], ["H", "2a", 0.3277, 0.1476, 0.2039], ["H", "2a", 0.3661, 0.5908, 0.6541], ["H", "2a", 0.412, -0.0409, 0.1197], ["H", "2a", 0.3697, 0.4953, 0.4321], ["H", "2a", 0.401, 0.2354, 0.4368], ["H", "2a", 0.4328, 0.1882, 0.6735], ["H", "2a", 0.4297, 0.6981, 1.0032], ["H", "2a", 0.498, 0.8774, 0.907], ["O", "2a", 0.1305, 0.497, 0.9618], ["O", "2a", 0.2172, 0.1396, 0.015]], "relaxed_in": "r²SCAN+rVV10", "starting_structure": "a measured one from the Crystallography Open Database"}, "ground_state": {"method": "r²SCAN+rVV10", "program": "dft", "energy_above_hull_meV_per_atom": 131, "magnetic_order": "none"}, "notes_on_the_results": {"notes": ["Holes, whose edge lies at the zone-boundary point k = (0.5, 0, 0): 5.30 mₑ along b, 6.69 at 3° from a and 65 at 3° from the normal to the ab plane, with a harmonic mean of 8.49. Their density-of-states mass, with all bands and valleys, is 6.69 mₑ. At the edge's own wavevector, the next band lies 0.06 eV lower. Among the states within 0.1 eV of the edge, that vertical distance falls to about 0.01 eV.", "The remaining notes are on the crystal's structure and ground state.", "The crystal's relaxation moved far from the starting structure.", "Its volume ends 11% smaller and its cell's c ends 16% shorter than in the measured structure from which it began. The calculation leaves out thermal and zero-point expansion.", "Another structure of this formula, a measured one (COD 2206542) in space group P2_12_12_1, made of separate C₆H₁₀O molecules, lies 31 meV per atom below the crystal."], "on_the_method": {"known_error": "We have no test on crystals of molecules or on bands as narrow as its electrons' and holes', whose masses depend strongly on the functional, and whose real carriers often hop as small polarons."}}, "run_times": {"this_property": ["r²SCAN+rVV10 single point with band energies, 6 runs (68 atoms, 24 k-points): from 20 s (bands at 1 k-point) to 1.9 min (bands at 320 k-points) on 16 vCPUs (Intel Xeon), summing to 6.8 min.", "BoltzTraP2, band interpolation and Boltzmann transport (68 atoms, 8 bands, 302 irreducible k-points): 3 s on 4 vCPUs (Intel Xeon).", "Together these used 1.8 vCPU-hours."]}}